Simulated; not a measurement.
{"formula": "C28H10F10", "space_group": "P-1", "property": "spin–orbit splittings at the band edges", "method": {"name": "r²SCAN with spin–orbit coupling", "program": "dft", "known_error": "In our tests on 11 semiconductors with no atom heavier than tellurium, r²SCAN's split-off energies were typically 5% under the measured ones (in Carrier and Wei, arXiv:cond-mat/0403409), while its gaps are usually too narrow, and its spin splittings have had only one test against measurement (Sakano et al., arXiv:1205.3005)."}, "notes": ["The bands, and so the gap, were made self-consistent with spin–orbit coupling, with no atom moved.", "The crystal has an inversion, which with time reversal keeps every level twofold, so no band's spins are split.", "Coordinates of k are in the reciprocal axes of the conventional cell.", "The remaining notes are on the crystal's structure and ground state.", "In a crystal of molecules, the gap in r²SCAN+rVV10 was typically 35 to 45% narrower than by G₀W₀ in our tests."], "values": {"r²SCAN_gap_without_the_coupling_eV": 2.62, "r²SCAN_gap_with_the_coupling_eV": 2.62, "valence_top_at": "Γ", "conduction_bottom_at": "zone-boundary point k = (0, 0, 0.5)", "valence_spin_splitting_meV": 0, "valence_spin_splitting_coefficient_α_eV_Å": 0, "conduction_spin_splitting_meV": 0, "conduction_spin_splitting_coefficient_α_eV_Å": 0}, "structure": {"cell": {"a": 5.948, "b": 7.314, "c": 12.441, "alpha": 85.68, "beta": 84.62, "gamma": 85.02}, "sites": [["C", "2i", 0.0226, 0.0127, 0.0451], ["C", "2i", 0.0221, 0.5129, 0.0453], ["C", "2i", 0.0598, 0.3722, 0.6676], ["C", "2i", 0.0564, 0.854, 0.6711], ["C", "2i", 0.0686, 0.0385, 0.1511], ["C", "2i", 0.0688, 0.5373, 0.1523], ["C", "2i", 0.0946, 0.8744, 0.7771], ["C", "2i", 0.1021, 0.388, 0.774], ["C", "2i", 0.1507, 0.0812, 0.3659], ["C", "2i", 0.1528, 0.5711, 0.3671], ["C", "2i", 0.2757, 0.9743, 0.191], ["C", "2i", 0.2837, 0.4829, 0.1875], ["C", "2i", 0.316, 0.9938, 0.2971], ["C", "2i", 0.324, 0.4995, 0.2942], ["H", "2i", 0.1932, 0.3157, 0.6113], ["H", "2i", 0.1847, 0.5836, 0.4505], ["H", "2i", 0.2666, 0.3434, 0.8016], ["H", "2i", 0.4162, 0.4271, 0.1305], ["H", "2i", 0.4896, 0.4551, 0.3208], ["F", "2i", 0.2163, 0.7724, 0.6045], ["F", "2i", 0.1914, 0.1038, 0.4671], ["F", "2i", 0.2931, 0.8088, 0.8114], ["F", "2i", 0.4375, 0.8917, 0.1264], ["F", "2i", 0.4877, 0.0716, 0.6657]], "relaxed_in": "r²SCAN+rVV10", "starting_structure": "a measured one from the Crystallography Open Database"}, "ground_state": {"method": "r²SCAN+rVV10", "program": "dft", "energy_above_hull_meV_per_atom": 416, "magnetic_order": "none"}, "notes_on_the_results": {"notes": ["Without the coupling, neither edge is a threefold level that lies clear of the other bands, so no split-off energy is given.", "The remaining notes are on the crystal's structure and ground state.", "Its volume ends 6% smaller than in the measured structure from which it began. The calculation leaves out thermal and zero-point expansion."]}, "run_times": {"this_property": ["r²SCAN single point, 2 runs (48 atoms): 10 s (24 k-points) and 15 s (80 k-points) on 16 vCPUs.", "r²SCAN single point with band energies, 2 runs (48 atoms, 24 k-points): 21 s (bands at 30 k-points) and 49 s (bands at 103 k-points) on 16 vCPUs (Intel Xeon).", "r²SCAN+SOC single point with band energies (48 atoms, 24 k-points, with a search for the band edges over many further k-points): 26 s on 16 vCPUs (Intel Xeon).", "Together these used 32 vCPU-minutes."]}}